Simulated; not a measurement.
{"formula": "NaPd(SO4)2", "space_group": "C2/m", "property": "magnetic ground state among collinear orders", "method": {"name": "r²SCAN", "program": "dft", "known_error": "On insulators without a U in our tests, it told rightly whether a magnet has a net moment or is an antiferromagnet in 124 of 135, missed measured ordered moments by 0.4 μB on average, and gave an order to 9 of 22 that really have none. Its competing phases and elements may have used any of our builds. Put on one zero, their energies agreed within 0.13 meV per atom in nine of ten, but about one magnetic run in fifty ended in another state."}, "notes": ["The moments are spins alone, and a site's is that within a sphere whose radius is about 0.4 of its atom's shortest bond.", "A label such as O1 counts that element's sites, in the structure's order."], "caution": "Some of these results are doubtful; see the notes after them.", "values": {"magnetic_order": "antiferromagnetic", "kind_of_order_is_decided_in_this_method": true, "net_moment_μB_per_formula_unit": 0.0, "site_moments_μB": {"Pd": [0.62, -0.62], "O1": [0.07, -0.07]}, "list_of_orders": [{"order": "the ground state's order (spins opposed in all of the Pd–Pd pairs at 4.87 Å and all at 7.10 Å)", "energy_meV_per_magnetic_atom": -6.2}, {"order": "spins opposed in all of the Pd–Pd pairs at 4.87 Å and none at 7.10 Å", "energy_meV_per_magnetic_atom": -6.2}, {"order": "spins opposed in half of the Pd–Pd pairs at 4.87 Å and all at 7.10 Å", "energy_meV_per_magnetic_atom": -5.3}, {"order": "spins opposed in half of the Pd–Pd pairs at 4.87 Å and none at 7.10 Å", "energy_meV_per_magnetic_atom": -5.3}, {"order": "parallel spins", "energy_meV_per_magnetic_atom": 0}]}, "structure": {"cell": {"a": 8.28, "b": 5.156, "c": 7.108, "beta": 91.53}, "sites": [["Na", "2a", 0, 0, 0], ["Pd", "2c", 0, 0, 0.5], ["S", "4i", 0.361, 0, 0.2842], ["O", "4i", 0.2659, 0, 0.4534], ["O", "4i", 0.274, 0, 0.106], ["O", "8j", 0.0285, 0.2635, 0.7129]], "relaxed_in": "r²SCAN", "starting_structure": "a calculated one from the Alexandria database"}, "ground_state": {"method": "r²SCAN", "program": "dft", "energy_above_hull_meV_per_atom": 2}, "notes_on_the_results": {"notes": ["By their coarse meshes of k-points, the list's energies can be several meV off.", "Spins are opposed in all of the Pd–Pd pairs at 4.88 Å and in none at 5.16 Å.", "This is the lowest state found from seven collinear starts. The list's distances and energies, per Pd, are from rougher runs with fewer k-points, on the structure relaxed from parallel spins. With the two compared states relaxed and with the full k-points, this state lies 6.5 meV per Pd below parallel spins. The list leaves out further states, from 0.0 up.", "Without a U, the gap in r²SCAN of a compound with moments on an open d shell can be several times too narrow."]}}